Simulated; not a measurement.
{"formula": "Ca3SeF3", "space_group": "R-3", "property": "Bader charges", "method": {"name": "r²SCAN, with Bader's analysis of the density", "program": "our DFT code", "known_error": "In our tests on over 100 crystals, our DFT code's and VASP's mean charges of an element differed by 0.01 e in the median, and by about 0.3 e at most, in perchlorates, where our DFT code's match a calculation with all the electrons."}, "notes": ["A Bader charge is not an oxidation state: in a salt it's usually smaller, and in an alloy it also counts how the atoms share the space.", "Our own script averages the atoms' charges, and gives any maximum of the density on a bond between two like atoms of a non-metal or metalloid to those atoms.", "The remaining notes are on the crystal's structure and ground state.", "The gap in r²SCAN is typically 20 to 30% too narrow, by our tests."], "values": {"mean_charges_e": {"Ca": 1.54, "Se": -1.49, "F": -0.88}, "mean_basin_volumes_Å3": {"Ca": 14.0, "Se": 36.0, "F": 15.7}, "electrons_outside_the_atoms_per_formula_unit": 0.46}, "structure": {"cell": {"a": 6.837, "c": 19.865}, "sites": [["Ca", "18f", 0.0004, 0.3245, 0.0883], ["Se", "6c", 0, 0, 0.3333], ["F", "18f", -0.0004, 0.6669, 0.1278]], "relaxed_in": "r²SCAN", "starting_structure": "a calculated one from the Alexandria database"}, "ground_state": {"method": "r²SCAN", "program": "our DFT code", "energy_above_hull_meV_per_atom": 92, "magnetic_order": "none"}, "notes_on_the_results": {"notes": ["The density has maxima away from the nuclei, whose 0.46 electrons per formula unit belong to no atom.", "The basins leave out 7% of the cell, where the density is under 0.001 electrons per bohr³ or belongs to no atom."]}, "run_times": {"this_property": ["Our DFT code, r²SCAN single point with Bader charges (14 atoms, 196 k-points): 24 s on 4 vCPUs (AMD EPYC)."]}}